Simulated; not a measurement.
{"formula": "CaAs", "space_group": "P-62m", "property": "spin–orbit splittings at the band edges", "method": {"name": "r²SCAN with spin–orbit coupling", "program": "dft", "known_error": "In our tests on 11 semiconductors with no atom heavier than tellurium, r²SCAN's split-off energies were typically 5% under the measured ones (in Carrier and Wei, arXiv:cond-mat/0403409), while its gaps are usually too narrow, and its spin splittings have had only one test against measurement (Sakano et al., arXiv:1205.3005)."}, "notes": ["The bands, and so the gap, were made self-consistent with spin–orbit coupling, with no atom moved."], "caution": "The crystal's structure or ground state is in some doubt; see the notes after the results.", "values": {"r²SCAN_gap_without_the_coupling_eV": 0.09, "r²SCAN_gap_with_the_coupling_eV": 0.0}, "structure": {"cell": {"a": 7.831, "c": 5.884}, "sites": [["Ca", "3f", 0.3156, 0, 0], ["Ca", "3g", 0.6497, 0, 0.5], ["As", "2e", 0, 0, 0.2878], ["As", "4h", "1/3", "2/3", 0.2172]], "relaxed_in": "r²SCAN+rVV10", "starting_structure": "a measured one from the Crystallography Open Database"}, "ground_state": {"method": "r²SCAN+rVV10", "program": "dft", "energy_above_hull_meV_per_atom": 0, "magnetic_order": "none"}, "notes_on_the_results": {"notes": ["With the coupling any gap is under 0.05 eV in this functional, so there are no band edges to tell of.", "HSE06 with the coupling keeps a gap, of 0.29 eV.", "The remaining notes are on the crystal's structure and ground state.", "Learned potentials relaxed some other structures of this formula and put them higher, and DFT didn't calculate them, so one may still be lower.", "In r²SCAN+rVV10, a gap as narrow as this crystal's is often half the real one, or less."]}, "run_times": {"this_property": ["r²SCAN single point, 2 runs (12 atoms): 12 s (36 k-points) and 18 s (441 k-points) on 4 vCPUs.", "r²SCAN single point with band energies (12 atoms, 96 k-points, bands at 65 k-points): 13 s on 16 vCPUs (AMD EPYC).", "r²SCAN single point with band energies, 2 runs (12 atoms, 96 k-points): 12 s (bands at 12 k-points) and 32 s (bands at 6 k-points) on 4 vCPUs (AMD EPYC).", "r²SCAN+SOC single point with band energies (12 atoms, 80 k-points, with a search for the band edges): 4.2 min on 16 vCPUs (AMD EPYC).", "Together these used 75 vCPU-minutes."]}}